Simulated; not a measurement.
{"formula": "C24H34Cl4N2O4Ti", "space_group": "P-1", "property": "refractive index and optical absorption", "method": {"name": "r²SCAN+rVV10 by independent particles, moved to HSE06's gap, without excitons, local fields, phonons or spin–orbit coupling", "program": "dft", "known_error": "In our tests on three crystals of molecules or rare-gas atoms the refractive index was 6 to 9% too high, partly because their relaxed cells are denser than the measured ones."}, "notes": ["The onsets rest on HSE06's gap, which is too narrow in such crystals, and leave out excitons, which lower a real edge and so take back much of that error, or reverse it. In our two tests, that gap lay 0.3 and 0.4 eV above the measured edge of absorption.", "Coordinates of k are in the reciprocal axes of the conventional cell.", "The remaining notes are on the crystal's structure and ground state.", "In a crystal of molecules, the gap in r²SCAN+rVV10 was typically 35 to 45% narrower than by G₀W₀ in our tests."], "values": {"refractive_index_at_long_wavelengths": 1.83, "electronic_permittivity": 3.34, "refractive_index_at_589_nm": 1.94, "refractive_index_at_589_nm_by_polarisation": {"at 57° from a": 1.69, "at 35° from a": 1.98, "at 42° from b": 2.12}, "birefringence_at_long_wavelengths": 0.324, "birefringence_at_589_nm": 0.424, "abbe_number": 6.4, "onset_of_direct_absorption_at_1_per_μm_eV": 2.88, "onset_above_band_gap_eV": 0.11, "onset_of_direct_absorption_at_10_per_μm_eV": 2.89, "direct_absorption_at_589_nm_per_μm": 0, "efficiency_of_an_ideal_solar_cell_0.5_μm_thick_by_direct_absorption_percent": 5.7}, "structure": {"cell": {"a": 8.367, "b": 9.444, "c": 10.092, "alpha": 85.93, "beta": 66.63, "gamma": 66.55}, "sites": [["N", "2i", 0.2226, 0.2072, 0.1771], ["H", "2i", 0.0399, 0.2527, 0.7506], ["H", "2i", 0.0533, 0.0758, 0.39], ["H", "2i", 0.1386, 0.105, 0.5173], ["H", "2i", 0.1227, 0.4632, 0.6209], ["H", "2i", 0.1629, 0.1443, 0.1499], ["H", "2i", 0.2097, 0.7503, 0.3253], ["H", "2i", 0.2169, 0.3976, 0.3727], ["H", "2i", 0.267, 0.7764, 0.4723], ["H", "2i", 0.2698, 0.5966, 0.7074], ["H", "2i", 0.3222, 0.3761, 0.1201], ["H", "2i", 0.3337, 0.586, 0.3978], ["H", "2i", 0.3314, 0.5209, 0.9282], ["H", "2i", 0.3593, 0.2466, 0.443], ["H", "2i", 0.3907, 0.9194, 0.23], ["H", "2i", 0.4614, 0.2808, 0.2616], ["H", "2i", 0.4431, 0.9931, 0.8275], ["H", "2i", 0.4719, 0.9631, 0.3539], ["Ti", "1a", 0, 0, 0], ["C", "2i", 0.0977, 0.1544, 0.4278], ["C", "2i", 0.1056, 0.3105, 0.7875], ["C", "2i", 0.1388, 0.2664, 0.9129], ["C", "2i", 0.1543, 0.4269, 0.7151], ["C", "2i", 0.2242, 0.704, 0.4247], ["C", "2i", 0.2228, 0.3434, 0.9636], ["C", "2i", 0.238, 0.5027, 0.7633], ["C", "2i", 0.2586, 0.3096, 0.0915], ["C", "2i", 0.2714, 0.4608, 0.8866], ["C", "2i", 0.2715, 0.1643, 0.3046], ["C", "2i", 0.3303, 0.2811, 0.3467], ["C", "2i", 0.4329, 0.0023, 0.2624], ["O", "2i", 0.0525, 0.6968, 0.5258], ["O", "2i", 0.0944, 0.1568, 0.9843], ["Cl", "2i", 0.1659, 0.927, 0.7479], ["Cl", "2i", 0.2686, 0.8193, 0.0393]], "relaxed_in": "r²SCAN+rVV10", "starting_structure": "a measured one from the Crystallography Open Database"}, "ground_state": {"method": "r²SCAN+rVV10", "program": "dft", "energy_above_hull_meV_per_atom": 159, "magnetic_order": "none"}, "notes_on_the_results": {"notes": ["Every transition is moved up by 0.73 eV, which makes the least direct gap 2.88 eV, as in HSE06. The band gap in HSE06 is 2.77 eV, and without phonons nothing is absorbed between the two.", "The transition across r²SCAN+rVV10's least direct gap, at the zone-boundary point k = (0.5, 0.5, 0), is forbidden or nearly so: its Kane energy 2|p|²/m is under 0.01 eV. The first transition at that point whose mean Kane energy is 1 eV or more lies 1.56 eV higher. But absorption is strong just above that gap, so the transition across the least direct gap doesn't describe the edge.", "Some polarisation reaches 1 per μm at 2.88 eV, and at 3.84 eV all of them do, a spread of 0.97 eV. The first polarisation lies at 26° from b and the last at 62° from a, 85° apart.", "Up to 10 eV, the mean ε₂, smoothed by 0.1 eV, has 6 peaks, of which the lowest in energy and the most prominent are 2.4 at 3.0 eV, 3.4 at 4.0 eV, 2.3 at 5.7 eV and 3.4 at 6.6 eV.", "Sunlight (AM1.5G) offers 3.4 mA/cm² above the band gap of 2.77 eV, of which a film 500 nm thick on a mirror, with no reflection at its front, absorbs 2.5 by direct transitions. With only the radiative loss of a perfect absorber with that gap, a film's efficiency would be 5.7%."]}, "run_times": {"this_property": ["HSE06 single point with band energies (69 atoms, 18 k-points, bands at 8 k-points): 57 s on 32 vCPUs (Intel Xeon).", "r²SCAN+rVV10 single point with independent-particle optics (69 atoms, 36 k-points, 271 bands, k·p interpolation between the k-points): 90 s on 16 vCPUs (Intel Xeon).", "r²SCAN+rVV10 single point with independent-particle optics (69 atoms, 36 k-points, 1 k-point for the optics, 94 empty bands): 33 s on 16 vCPUs (Intel Xeon).", "Together these used 63 vCPU-minutes."]}}